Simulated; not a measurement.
{"formula": "CdPtGeO5", "space_group": "C2/c", "property": "point defect", "of": {"defect": "Cd on Pt's site"}, "method": {"name": "HSE06 supercell at one k-point, with the atoms held where r²SCAN left them after a search in PBEsol, and corrected for its size", "program": "VASP 6.6.1, with our DFT code for the band gap and the permittivities, and pydefect 0.10.1 for the correction", "known_error": "This sort of defect wasn't checked systematically, but donors' levels deeper than 0.1 eV were 0.3 eV from measured ones on average, and anion vacancies' 0.5 eV; it binds localised holes less deeply than our study in r²SCAN, by up to 2 eV in the widest gaps."}, "notes": ["Charges from 0 to −2 were calculated, in a supercell of 80 atoms whose images lie 10.1 Å apart. There, at one mean-value k-point, away from Γ, VASP relaxed eight defect structures with PBEsol, and then, with r²SCAN, the best at each charge that the defect held. A relaxation stops, often at its first step in the second functional, once it is predicted to gain under 4 meV more in the first or 8 meV in the second, and that gain is counted. One that runs out of steps may have up to 50 meV left. The size correction (after Kumagai and Oba) uses a static permittivity of 9.5 to 16.1 by axis.", "Only the nearest neighbours are listed, so longer bonds may be left out.", "The remaining notes are on the crystal's structure and ground state.", "The gap of an oxide of Zn, Cd, In or tetravalent Sn in r²SCAN is often half the real one."], "caution": "Some of these results are doubtful; see the notes after them.", "values": {"host_band_gap_eV": 2.36, "stable_charges": [0, -1, -2], "further_charges_may_be_stable": true, "transition_levels": [{"charges": "0/-1", "above_valence_band_eV": null, "below_conduction_band_eV": null}, {"charges": "-1/-2", "above_valence_band_eV": 0.72, "below_conduction_band_eV": 1.65}]}, "structure": {"cell": {"a": 6.69, "b": 8.858, "c": 7.206, "beta": 114.86}, "sites": [["Cd", "4e", 0, 0.3355, 0.25], ["Pt", "4a", 0, 0, 0], ["Ge", "4e", 0, 0.6848, 0.25], ["O", "4e", 0, 0.0933, 0.25], ["O", "8f", 0.1149, 0.2054, 0.6159], ["O", "8f", 0.1835, 0.4458, 0.9252]], "relaxed_in": "r²SCAN", "starting_structure": "a calculated one from the Alexandria database"}, "ground_state": {"method": "r²SCAN", "program": "our DFT code", "energy_above_hull_meV_per_atom": 38, "magnetic_order": "none"}, "notes_on_the_results": {"notes": ["VASP then ran HSE06 on two of the defect's structures and on the perfect cell, with the atoms held. Those are the states that were stable in r²SCAN or might become so, and the hybrid hasn't tested any other charge. The valence-band top is the perfect cell's highest level, moved by r²SCAN's step from its k-point to the true top, and the gap of 2.4 eV is HSE06's by our DFT code. These values leave out spin–orbit coupling, which widens the ground state's gap by 0.07 eV.", "As the Fermi level rises through the gap, the defect's charge goes from 0 to −1, then −2. (0/−1) isn't settled: at a charge of 0, a further hole may well be held like the one before it, but this method can't show by how much. (−1/−2) lies 0.72 eV above the valence-band top and 1.65 eV below the conduction-band bottom. It isn't known whether the defect can turn positive.", "Counting from the valence-band top, the study from r²SCAN's energies, in the same gap, has (0/−1) not settled; (−1/−2) at 0.74 eV. That study's energy at a charge of −1 isn't plain r²SCAN's, whose self-interaction tends to spread a carrier. The trapped hole's energy is taken from its orbital, as calculated in the same structure without that carrier.", "At a charge of −2, it has 6 O at 2.13 to 2.32 Å, where Pt had 6 O at 1.98 to 2.01 Å. At a charge of −1, with one unpaired electron and 82% of the atoms' spin on two O and one Pt, it has 6 O at 2.11 to 2.32 Å, where Pt had 6 O at 1.98 to 2.01 Å.", "At a charge of −1 a carrier has a wide orbital, which in so small a cell gains up to 0.14 eV too much by exchange with itself, so it may be bound that much less. With self-interaction taken out, the study in r²SCAN traps a hole 0.74 eV from the valence-band top, at a charge of −1. Methods can differ by half an eV or more on such a carrier, even on one structure."]}, "run_times": {"this_property": ["Our DFT code, r²SCAN single point (16 atoms, 48 k-points): 11 s on 4 vCPUs (Intel Xeon).", "Our DFT code, HSE06 single point with band energies (16 atoms, 84 k-points, bands at 4 k-points): 83 s on 16 vCPUs (AMD EPYC).", "Our DFT code, r²SCAN single point with band energies (16 atoms, 120 k-points, bands at 4 k-points): 18 s on 4 vCPUs (Intel Xeon).", "Our DFT code, r²SCAN DFPT Γ-point phonons, permittivity and Born charges with their ground state (16 atoms, 144 k-points, further k-points of its own for the field's response): 2.0 min on 16 vCPUs (AMD EPYC).", "pydefect, finite-size charge corrections, 14 runs: 2 to 3 s each on 4 vCPUs, summing to 34 s.", "Its runs, timed or not, include those on the perfect crystal, and the semilocal search for the defect's structures."]}}